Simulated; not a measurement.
{"formula": "NH4CdCl3", "space_group": "Pnma", "property": "orbital make-up of the electronic states", "method": {"name": "r²SCAN+rVV10, with Löwdin's projections of the states", "program": "our DFT code", "known_error": "In our tests on 61 crystals, our DFT code and VASP agreed within 0.05 eV on a centre and 1 point on a share nine times in ten, but another choice of orbitals often changes a share by 10 to 60% of itself, and typically moves a centre by 0.1 eV, or by 0.3 for an early metal's d and 0.7 for a metal's p."}, "notes": ["Our DFT code projects the states on free atoms' orbitals, made orthogonal by Löwdin's method, and our own script averages over energy, so counts and shares are approximate.", "A shell's centre is the mean energy of the middle 80% of its filled states, over all its element's atoms, and its marks are the means around their 10% and 90% points. Its count includes its share of the bonds, so a formally empty shell has one too.", "What a shell has below the lowest energy that is counted, as in the 2s bands of N, O and F, is left out, so its count can be short.", "In our tests against measurement (in arXiv:1505.05245 and arXiv:2007.11150), r²SCAN put the d states of Zn and Cd 1.6 to 3.2 eV too high.", "Energies are from the valence-band top, and states are counted down to −12 eV, or −17 for Cd 4d. A shell may have gaps between its marks, so its centre is a mean and needn't be a level. Weight in a distant band can pull a mark far out, and the centre too.", "The shares of the highest filled and the lowest empty state are means over any states that are degenerate with them. Those within 0.3 eV can differ, since a flatter band nearby can outweigh that state.", "The remaining notes are on the crystal's structure and ground state.", "The gap in r²SCAN+rVV10 is typically 20 to 30% too narrow, by our tests."], "caution": "Some of these results are doubtful; see the notes after them.", "structure": {"cell": {"a": 9.013, "b": 3.988, "c": 14.549}, "sites": [["N", "4c", 0.059, 0.25, 0.1762], ["H", "4c", 0.0282, 0.25, 0.1084], ["H", "4c", 0.4653, 0.25, 0.2841], ["H", "8d", 0.1227, 0.0445, 0.1923], ["Cd", "4c", 0.3347, 0.25, 0.9421], ["Cl", "4c", 0.2209, 0.25, 0.7826], ["Cl", "4c", 0.3309, 0.25, 0.5034], ["Cl", "4c", 0.4752, 0.25, 0.102]], "relaxed_in": "r²SCAN+rVV10", "starting_structure": "a calculated one from the Materials Project"}, "values": {"filled_shells": {"N 2p": {"electrons_per_atom": 4.2, "centre_eV": -7.2, "lower_mark_eV": -7.5, "upper_mark_eV": -6.3}, "H 1s": {"electrons_per_atom": 0.5, "centre_eV": -7.2, "lower_mark_eV": -7.5, "upper_mark_eV": -6.1}, "Cd 4d": {"electrons_per_atom": 10.0, "centre_eV": -6.31, "lower_mark_eV": -6.5, "upper_mark_eV": -5.9}, "Cl 3p": {"electrons_per_atom": 5.7, "centre_eV": -1.12, "lower_mark_eV": -2.8, "upper_mark_eV": -0.2}}, "shares_within_0.3_eV_of_the_valence_band_top_percent": {"Cl 3p": 95, "Cd 4d": 4, "the rest": 1}, "shares_within_0.3_eV_of_the_conduction_band_bottom_percent": {"Cl 3p": 15, "H 1s": 8, "the rest": 77}, "shares_of_the_highest_filled_state_percent": {"Cl 3p": 95, "Cd 4d": 5}, "shares_of_the_lowest_empty_state_percent": {"Cl 3p": 12, "H 1s": 9, "the rest": 78}}, "ground_state": {"method": "r²SCAN+rVV10", "program": "our DFT code", "energy_above_hull_meV_per_atom": 0, "magnetic_order": "none"}, "notes_on_the_results": {"notes": ["The rest of the states lies in shells that aren't named, such as most elements' outer s, or in no orbital, as between the atoms. At the conduction-band bottom it is so large that the named shells are a poor description. Most metals' empty p shells aren't projected on, so their neighbours' counts and shares take in part of that weight."]}, "run_times": {"this_property": ["Our DFT code, r²SCAN+rVV10 single point with density of states (36 atoms, 63 k-points, 336-point k-mesh for the density of states): 53 s on 16 vCPUs (AMD EPYC)."]}}